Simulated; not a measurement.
{"formula": "PbSbO2At", "space_group": "Cmcm", "property": "refractive index and optical absorption", "method": {"name": "r²SCAN with spin–orbit coupling, by independent particles, with the shift that would give HSE06's gap without the coupling, and without excitons, local fields or phonons", "program": "dft", "known_error": "In our tests it missed 15 measured gaps of compounds of Tl, Pb or Bi by 0.4 eV on average, mostly too low, and eight refractive indices were 4% too high."}, "notes": ["Each transition is smeared by 0.1 eV, which limits how well an onset is placed.", "In our tests on five halides of Tl or Pb, HSE06's gap with the coupling was 0.4 to 1.0 eV narrower than the measured one.", "The remaining notes are on the crystal's structure and ground state.", "Nearly all the compounds of At from which the hull is built are copies of like elements' compounds, so a missing competing phase is likelier than usual.", "Spin–orbit coupling, left out unless a result names it, is strong in At. In our r²SCAN tests it raised four astatides' formation energies by 0.2 eV per At atom, lowered KAtF₄'s by as much, and narrowed the astatides' gaps by up to 0.9 eV.", "The gap in r²SCAN is typically 20 to 30% too narrow, by our tests.", "With spin–orbit coupling a gap in r²SCAN is usually too narrow, so it needn't be nearer the real one than the gap without."], "caution": "Some of these results are doubtful; see the notes after them.", "values": {"refractive_index_at_long_wavelengths": 2.74, "electronic_permittivity": 7.52, "refractive_index_at_589_nm": 3.18, "refractive_index_at_589_nm_by_polarisation": {"along a": 3.17, "along b": 2.99, "along c": 3.36}, "birefringence_at_long_wavelengths": 0.219, "birefringence_at_589_nm": 0.366, "abbe_number": null, "onset_of_direct_absorption_at_1_per_μm_eV": 1.87, "onset_above_band_gap_eV": 0.25, "onset_of_direct_absorption_at_10_per_μm_eV": 2.62, "direct_absorption_at_589_nm_per_μm": 4.6, "efficiency_of_an_ideal_solar_cell_0.5_μm_thick_by_direct_absorption_percent": 20.8}, "structure": {"cell": {"a": 5.856, "b": 14.081, "c": 5.586}, "sites": [["Pb", "4c", 0, 0.0982, 0.25], ["Sb", "4c", 0, 0.4325, 0.25], ["O", "8e", 0.2805, 0, 0], ["At", "4c", 0, 0.757, 0.25]], "relaxed_in": "r²SCAN", "starting_structure": "a guess, made by putting other elements into another crystal's structure, with its cell estimated from like compounds, by learned potentials and a fit to DFT's volumes"}, "ground_state": {"method": "r²SCAN", "program": "dft", "energy_above_hull_meV_per_atom": 0, "magnetic_order": "none"}, "notes_on_the_results": {"notes": ["Every transition is moved up by 0.40 eV, which without the coupling would make the least direct gap 2.65 eV, as in HSE06. The coupling narrows r²SCAN's least direct gap by 0.78 eV, to 1.47 eV, which the shift makes 1.87 eV. It narrows r²SCAN's band gap by 0.50 eV, and the same change turns the 2.11 eV in HSE06 into 1.61 eV.", "Some polarisation reaches 1 per μm at 1.87 eV, and at 2.18 eV all of them do, a spread of 0.31 eV. By axis, it is first reached at 1.87 eV along a, 2.18 eV along b and 1.87 eV along c.", "Up to 9 eV, the mean ε₂, smoothed by 0.1 eV, has peaks of 7.5 at 3.0 eV, 8.1 at 3.9 eV and 8.3 at 5.0 eV.", "Light of 589 nm lies above the direct gap, so the index there is the real part of a complex one, which we haven't tested and which can change fast with the wavelength. The mean index rises by 0.2537 from 656 to 486 nm, for an Abbe number of 8.6, which doesn't count, since the crystal absorbs at or near those wavelengths.", "Sunlight (AM1.5G) offers 25.0 mA/cm² above the band gap of 1.61 eV, of which a film 500 nm thick on a mirror, with no reflection at its front, absorbs 17.3 by direct transitions. With only the radiative loss of a perfect absorber with that gap, a film's efficiency would be 20.8%.", "Without the coupling, by the same functional and shift, absorption would reach 1 per μm at 2.70 eV, which is 0.59 eV above its band gap of 2.11 eV; the spread between polarisations would be 0.28 eV; the index at 589 nm would be 2.81; a film's efficiency would be 6.6%."]}, "run_times": {"this_property": ["r²SCAN single point, 2 runs (10 atoms): 11 s (160 k-points) and 13 s (48 k-points) on 4 vCPUs.", "HSE06 single point with band energies (10 atoms, 48 k-points, bands at 4 k-points): 18 s on 16 vCPUs (AMD EPYC).", "r²SCAN+SOC single point with band energies (10 atoms, 48 k-points, with a search for the band edges over many further k-points): 5.8 min on 16 vCPUs (Intel Xeon).", "r²SCAN+SOC single point with independent-particle optics (10 atoms, 162 k-points, 4,374-point k-mesh for the optics, 88 empty bands): 23 min on 32 vCPUs (AMD EPYC).", "r²SCAN single point with independent-particle optics (10 atoms, 162 k-points, 4,374-point k-mesh for the optics, 44 empty bands): 4.6 min on 16 vCPUs (Intel Xeon).", "r²SCAN single point with independent-particle optics (10 atoms, 80 k-points, 44 empty bands, k·p interpolation between the k-points): 8.6 min on 4 vCPUs (Intel Xeon).", "Together these used 16 vCPU-hours."]}}